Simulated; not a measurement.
{"formula": "Zn5Te4Se", "space_group": "P3m1", "property": "spontaneous polarisation and its reversal", "method": {"name": "r²SCAN+rVV10, with a search for a non-polar structure from which the Berry phase could be followed, at 0 K", "program": "The DFT code, with our own scripts for that search", "known_error": "The error of these figures isn't known, since our tests against measurement counted no such run."}, "notes": ["The search went on to far references, which take a large shear, or a shift of over 1.2 Å for some atom or 0.56 Å as a root mean square.", "Of three far references that were found, DFT was given only the two that a learned potential, PET-OMat, chose after relaxing each itself. No value here is the potential's.", "The values leave out spin–orbit coupling.", "The remaining notes are on the crystal's structure and ground state.", "Without spin–orbit coupling, a narrow gap in r²SCAN+rVV10 of a compound of Sb, Te, Hg or Tl can be too wide as well as too narrow.", "With spin–orbit coupling a gap in r²SCAN+rVV10 is usually too narrow, so it needn't be nearer the real one than the gap without."], "caution": "The crystal's structure or ground state is in some doubt; see the notes after the results.", "values": {"spontaneous_polarisation_μC_per_cm2": null, "switching_barrier_upper_bound_meV_per_atom": null, "polar_well_depth_upper_bound_meV_per_atom": null, "ideal_switching_field_upper_bound_MV_per_cm": null}, "structure": {"cell": {"a": 4.231, "c": 34.802}, "sites": [["Zn", "1a", 0, 0, 0], ["Zn", "1a", 0, 0, 0.193], ["Zn", "1a", 0, 0, 0.3863], ["Zn", "1a", 0, 0, 0.5911], ["Zn", "1a", 0, 0, 0.7955], ["Zn", "1b", "1/3", "2/3", 0.1024], ["Zn", "1b", "1/3", "2/3", 0.2957], ["Zn", "1b", "1/3", "2/3", 0.4888], ["Zn", "1b", "1/3", "2/3", 0.6933], ["Zn", "1b", "1/3", "2/3", 0.8978], ["Te", "1a", 0, 0, 0.0756], ["Te", "1a", 0, 0, 0.2689], ["Te", "1a", 0, 0, 0.4622], ["Te", "1a", 0, 0, 0.6666], ["Te", "1a", 0, 0, 0.8711], ["Te", "1b", "1/3", "2/3", 0.5644], ["Te", "1b", "1/3", "2/3", 0.7689], ["Te", "1b", "1/3", "2/3", 0.9733], ["Se", "1b", "1/3", "2/3", 0.1728], ["Se", "1b", "1/3", "2/3", 0.3661]], "relaxed_in": "r²SCAN+rVV10", "starting_structure": "a calculated one from the Alexandria database"}, "ground_state": {"method": "r²SCAN+rVV10", "program": "dft", "energy_above_hull_meV_per_atom": 23, "magnetic_order": "none"}, "notes_on_the_results": {"notes": ["No polarisation or barrier is given. The reference is a non-polar structure halfway to the reversed crystal, but a point on the way to it couldn't be calculated. Each atom is taken straight to a nearby place of its kind in the reversed copy, so routes on which a group turns far, and most on which layers slide, aren't tried.", "Relaxed with its symmetry held, the reference has space group P-6m2, and came out 139 meV per atom above the crystal.", "With its own axes and origin, it has a = 4.282 Å and c = 35.157 Å, with Zn at 1a (0, 0, 0), Zn at 1d (1/3, 2/3, 0.5), Zn at 2g (0, 0, 0.1815), Zn at 2g (0, 0, 0.3867), Zn at 2h (1/3, 2/3, 0.129), Zn at 2h (1/3, 2/3, 0.3308), Te at 1b (0, 0, 0.5), Te at 1c (1/3, 2/3, 0), Te at 2g (0, 0, 0.1023), Te at 2g (0, 0, 0.306), Te at 2h (1/3, 2/3, 0.2082) and Se at 2h (1/3, 2/3, 0.4036).", "The calculations for this reference didn't settle, so no depth is given for the polar well.", "A far one, in space group P-1, lies 137 meV per atom above the crystal. It gives no polarisation, since it has no gap, or one under 0.15 eV, in r²SCAN+rVV10 (whose gaps are usually too narrow).", "A far one, in space group P4/mmm, lies 292 meV per atom above the crystal. It gives no polarisation, since it has no gap, or one under 0.15 eV, in r²SCAN+rVV10 (whose gaps are usually too narrow).", "The remaining notes are on the crystal's structure and ground state.", "The ground state's band edges weren't searched for again with spin–orbit coupling, so its gap with that may be too wide."]}, "run_times": {"this_property": ["r²SCAN+rVV10 relaxation, 8 runs (20 atoms): from 19 s (49 k-points, 4 steps) to 95 s (192 k-points, 5 steps) on 16 vCPUs (AMD EPYC), summing to 7.0 min.", "r²SCAN+rVV10 single point with band energies (20 atoms, 64 k-points, bands at 52 k-points): 36 s on 16 vCPUs (AMD EPYC).", "r²SCAN+rVV10 single point with band energies (20 atoms, 64 k-points, bands at 3 k-points): 42 s on 4 vCPUs (AMD EPYC).", "r²SCAN+rVV10 single point with Berry-phase polarisation (20 atoms, 72 k-points): 3.7 min on 4 vCPUs (AMD EPYC).", "r²SCAN+rVV10 single point with Berry-phase polarisation, 2 runs (20 atoms, 72 k-points): 85 s to 2.1 min each on 16 vCPUs (AMD EPYC).", "r²SCAN+rVV10 single point with Berry-phase polarisation, stopped by an error, 2 runs (20 atoms, 72 k-points): 53 to 62 s each on 16 vCPUs (AMD EPYC).", "The learned potential PET-OMat, screening of polarisation-switching paths (20 atoms, 3 paths): 2.4 min on 4 vCPUs (AMD EPYC).", "r²SCAN+rVV10 single point (20 atoms, 196 k-points): 15 s on 16 vCPUs (AMD EPYC).", "Together these used 4.0 vCPU-hours."]}}